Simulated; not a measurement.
{"formula": "Ge", "space_group": "Fd-3m", "property": "the elastic constants, and the bulk, shear and Young's moduli", "method": {"name": "small strains, starting from the crystal as relaxed in vdW-DF-cx", "program": "VASP 6.6.1", "run_in": "vdW-DF-cx", "as_run": ["VASP strained the relaxed crystal, in vdW-DF-cx."], "in_general": "The cell is strained slightly along each independent direction, its atoms are relaxed, and the elastic constants are read from the stresses, in the ground state's own method and magnetic order. The moduli are Hill's means for a dense polycrystal at 0 K. They say how a perfect crystal gives at first, and nothing of when it yields or breaks. Our DFT code, VASP or ABINIT gives the forces and stresses, and our own scripts fit the constants to them. Outside our DFT code they also relax the atoms, and they correct VASP's stress for its cutoff."}, "notes": ["VASP strained the relaxed crystal, in vdW-DF-cx."], "values": {"bulk_modulus_in_GPa": 67, "shear_modulus_in_GPa": 48, "Young's_modulus_in_GPa": 116}, "structure": {"origin_choice": 2, "cell": {"a": 5.68}, "sites": [["Ge", "8a", 0.125, 0.125, 0.125]], "relaxed_in": "vdW-DF-cx", "starting_structure": "a measured one from the Crystallography Open Database"}, "notes_on_the_results": {"notes": ["Elastic constants in GPa (atoms relaxed under strains of about 2%): C₁₁ = 113, C₁₂ = 43.4, C₄₄ = 59.6.", "A polycrystal, by Hill's mean: bulk modulus 66.7 GPa, shear modulus 48.1 GPa, Young's modulus 116 GPa, Poisson's ratio 0.21."]}, "run_times": {"this_calculation": ["The learned potential PET-OMat, finite-difference Hessian to precondition DFT's relaxation, 2 runs (2 atoms): 8 to 9 s each on 4 vCPUs (AMD EPYC).", "VASP, vdW-DF-cx relaxation in a fixed cell for the elastic constants, 2 runs (2 atoms, 20×20×20 k-mesh, 3 steps): 3.8 to 4.3 min each on 16 vCPUs (AMD EPYC).", "Together these used 2.2 vCPU-hours."]}}